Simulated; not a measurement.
{"formula": "Rb3GdSb2O6", "space_group": "P-3m1", "property": "Mössbauer parameters", "of": {"nucleus": "121Sb"}, "method": {"name": "r²SCAN", "program": "dft", "known_error": "In our tests its isomer shifts missed 16 measured ones by 0.5 mm/s on average, and its quadrupole couplings missed 83 measured ones of various elements, three of them Sb's, by 10% in the median."}, "notes": ["The parameters are for atoms at rest. Velocities are for the γ ray of 37.13 keV. The coupling is eQVzz, for the ground level's tabulated quadrupole moment Q of −543 mb (Stone, IAEA, INDC(NDS)-0833, 2021).", "The hyperfine field rests on the calculated magnetic order, leaves out its orbital and dipolar parts, and isn't given as a value. At Sb in Pd₂MnSb it was 15% too large (Phys. Rev. C 13, OSTI 7362589).", "The isomer shift is against InSb, from the density at the nucleus by a straight line that is fitted to the measured shifts of 16 sites. In our tests that line put InSb itself at +0.47 mm/s, and not at zero. How well it ranks similar crystals hasn't been tested.", "Spin–orbit coupling is left out, which can move the gradients at and beside Gd and Sb. In our tests it moved some heavy elements' by next to nothing, and Bi's in Bi₂Se₃ by over half.", "The gradients are those of the magnetic state, whose order, uneven filling of the orbitals or slight distortion can give a site a gradient or an asymmetry that the structure's symmetry forbids.", "The remaining notes are on the crystal's structure and ground state.", "The gap in r²SCAN is typically 20 to 30% too narrow, by our tests.", "r²SCAN can choose the wrong magnetic order, or give one to a crystal that really has none."], "caution": "The crystal's structure or ground state is in some doubt; see the notes after the results.", "structure": {"cell": {"a": 6.168, "c": 7.47}, "sites": [["Rb", "1a", 0, 0, 0], ["Rb", "2d", "1/3", "2/3", 0.3442], ["Gd", "1b", 0, 0, 0.5], ["Sb", "2d", "1/3", "2/3", 0.8067], ["O", "6i", 0.1741, 0.8259, 0.6828]], "relaxed_in": "r²SCAN", "starting_structure": "a guess, made by putting other elements into another crystal's structure, and relaxing or resizing it with learned potentials"}, "values": {"sites": {"Sb": {"isomer_shift_mm_per_s": 0.61, "quadrupole_coupling_mm_per_s": 13.29, "Vzz_1e21_V_per_m2": -30.3, "asymmetry": 0, "Vzz_axis": "along c", "contact_hyperfine_field_T": null}}}, "ground_state": {"method": "r²SCAN", "program": "dft", "energy_above_hull_meV_per_atom": 0, "magnetic_order": "ferromagnetic", "kind_of_order_is_decided_in_this_method": false}, "notes_on_the_results": {"notes": ["At Sb the calculation gives a contact hyperfine field of +1.0 T, counted as positive along the crystal's net spin moment.", "By Löwdin's projections, Sb's valence shell holds 1.51 s and 2.23 p electrons, of which the p orbital along the axis of Vzz holds 1.02 electrons, and the two across it 0.60 each on average. These counts move charge from anions to cations, so they compare only between sites with like neighbours, and to about 0.03 electron. In our tests such counts followed large changes of a gradient, but not always those of about 10%. In a few test crystals an s electron was worth about −19 mm/s of shift, and a p electron +1.", "The remaining notes are on the crystal's structure and ground state.", "The magnetic order is undecided, since the lowest states are too close to rank with confidence.", "The gap depends on the order: in r²SCAN and on the same k-points, another state, with opposed spins and no net moment, has a gap that is 0.10 eV wider."]}, "run_times": {"this_property": ["r²SCAN single point with electric field gradients (12 atoms, 144 k-points, spin-polarised): 49 s on 4 vCPUs (AMD EPYC).", "r²SCAN single point (12 atoms, 144 k-points, spin-polarised): 73 s on 4 vCPUs (AMD EPYC).", "Together these used 8.1 vCPU-minutes."]}}